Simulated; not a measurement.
{"formula": "LaP", "space_group": "Fm-3m", "property": "the gap and the moments in a hybrid functional", "method": {"name": "a hybrid functional, starting from the crystal as relaxed in r²SCAN", "program": "dft", "settings": {"hybrid": "B3LYP"}, "run_in": "B3LYP", "as_run": ["The DFT code calculated the crystal as relaxed in r²SCAN, with no atom moved, in B3LYP, which has 20% exact exchange at every range, with parameters fitted to molecules."], "in_general": "Bands and any moments are made self-consistent in the hybrid from the ground state's magnetic order, with atoms held and without spin–orbit coupling. The less a crystal screens, the more exact exchange it needs. In our tests against 125 nonmagnetic solids' measured gaps, HSE06 was mostly nearer where PBE0 gave under 5 eV, which averaged 0.5 too wide. PBE0 was nearer above. Beyond 6.5 eV both fell short. The DFT code gives the levels and the moments, and our own scripts find the band edges among them."}, "notes": ["The DFT code calculated the crystal as relaxed in r²SCAN, with no atom moved, in B3LYP, which has 20% exact exchange at every range, with parameters fitted to molecules."], "structure": {"cell": {"a": 6.071}, "sites": [["La", "4a", 0, 0, 0], ["P", "4b", 0.5, 0.5, 0.5]], "relaxed_in": "r²SCAN", "starting_structure": "a measured one from the Crystallography Open Database"}, "values": {"band_gap_by_B3LYP_in_eV": 0.7}, "notes_on_the_results": {"notes": ["Band gap (B3LYP): 0.70 eV, indirect, from Γ to X. The least direct gap is 1.03 eV, at X. r²SCAN's own gap is 0.10 eV, and its least direct gap is 0.35 eV."]}, "run_times": {"this_calculation": ["B3LYP single point (2 atoms, 7×7×7 k-mesh): 10 s on 16 vCPUs (Intel Xeon).", "B3LYP single point with band energies, 2 runs (2 atoms, 7×7×7 k-mesh): 13 s (bands at 3 k-points) and 18 s (bands at 1 k-point) on 16 vCPUs (Intel Xeon).", "Together these used 11 vCPU-minutes."]}}